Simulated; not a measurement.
{"formula": "BaTiO3", "space_group": "P-3m1", "property": "Bader charges", "method": {"name": "r²SCAN, with Bader's analysis of the density", "program": "our DFT code", "known_error": "In our tests on over 100 crystals, our DFT code's and VASP's mean charges of an element differed by 0.01 e in the median, and by about 0.3 e at most, in perchlorates, where our DFT code's match a calculation with all the electrons."}, "notes": ["Sites are numbered by element in the order of the structure's list, and are given only where an element's atoms differ by 0.05 e or more.", "A Bader charge is not an oxidation state: in a salt it's usually smaller, and in an alloy it also counts how the atoms share the space.", "Our own script averages the atoms' charges, and gives any maximum of the density on a bond between two like atoms of a non-metal or metalloid to those atoms.", "The remaining notes are on the crystal's structure and ground state.", "The crystal lies 35 meV per atom above another structure of this formula, a measured one (COD 9016624) in space group R3m.", "The gap in r²SCAN is typically 20 to 30% too narrow, by our tests."], "structure": {"cell": {"a": 5.717, "c": 11.769}, "sites": [["Ba", "1a", 0, 0, 0], ["Ba", "2d", "1/3", "2/3", 0.2137], ["Ba", "2d", "1/3", "2/3", 0.5915], ["Ti", "1b", 0, 0, 0.5], ["Ti", "2c", 0, 0, 0.2771], ["Ti", "2d", "1/3", "2/3", 0.9069], ["O", "3e", 0.5, 0, 0], ["O", "6i", 0.1508, 0.8492, 0.3933], ["O", "6i", 0.168, 0.832, 0.807]], "relaxed_in": "r²SCAN", "starting_structure": "a calculated one from the Alexandria database"}, "values": {"mean_charges_e": {"Ba": 1.6, "Ti": 2.3, "O": -1.3}, "charges_of_unlike_sites_e": {"Ti1": 2.25, "Ti2": 2.27, "Ti3": 2.34}, "mean_basin_volumes_Å3": {"Ba": 21.4, "Ti": 6.9, "O": 12.8}}, "ground_state": {"method": "r²SCAN", "program": "our DFT code", "energy_above_hull_meV_per_atom": 35, "magnetic_order": "none"}, "run_times": {"this_property": ["Our DFT code, r²SCAN single point with Bader charges (25 atoms, 196 k-points): 12 s on 16 vCPUs (AMD EPYC)."]}}